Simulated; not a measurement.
{"formula": "Mn3InC", "space_group": "Pm-3m", "property": "magnetic moments under pressure", "method": {"name": "r²SCAN, from cells of slightly less and more volume with the shape and atoms relaxed, at 0 K", "program": "dft", "known_error": "In our tests of r²SCAN on three strongly magnetic metals, the net moment's fall with pressure was within 12% of the measured one in two of them, but three times too small in YFe₂, and in 29 crystals whose d ln m/d ln V was 1 or more, another meta-GGA found no magnetic order in half, and typically differed by a factor of two in the rest."}, "notes": ["r²SCAN can give V, Cr or Mn moments that are too large, or that the real metal lacks, and may then make it far too soft. In one test, on ten metals in which a third or more of the atoms were of those elements and had at least 1 μB, three bulk moduli were 24 to 43% below the measured ones, and the rest within 18%.", "The remaining notes are on the crystal's structure and ground state.", "r²SCAN can give a metal moments that are too large, or that the real one lacks, and can choose the wrong order.", "r²SCAN's large moments on Mn made several metals' volumes over 5% too large in our tests."], "caution": "The crystal's structure or ground state is in some doubt; see the notes after the results.", "values": {"log_moment_slope_with_log_volume": 0.74, "hydrostatic_bulk_modulus_GPa": 114}, "structure": {"cell": {"a": 4.085}, "sites": [["Mn", "3c", 0, 0.5, 0.5], ["In", "1a", 0, 0, 0], ["C", "1b", 0.5, 0.5, 0.5]], "relaxed_in": "r²SCAN", "starting_structure": "a calculated one from the Materials Project"}, "ground_state": {"method": "r²SCAN", "program": "dft", "energy_above_hull_meV_per_atom": 0, "magnetic_order": "antiferromagnetic", "kind_of_order_is_decided_in_this_method": false}, "notes_on_the_results": {"notes": ["With 2% less and more volume (steps of 0.02 in ln V), and the shape and atoms relaxed, in the same magnetic order, the pressure changes by +2.38 and −2.18 GPa, which is a bulk modulus of 114 GPa.", "The integral of the spin density's size, which is 2.23 μB per atom, changes by −1.50% when squeezed and by +1.46% when stretched, so d ln m/d ln V is 0.74.", "The remaining notes are on the crystal's structure and ground state.", "The magnetic order is undecided, since the lowest states are too close to rank with confidence.", "In its magnetic order, a distortion strains the crystal by up to 1.9% and shifts atoms by up to 0.02 Å, which is averaged out in the structure that is given."]}, "run_times": {"this_property": ["r²SCAN relaxation in a fixed cell, 5 runs (10 atoms, 648 k-points, spin-polarised): from 13 s (1 step) to 22 s (4 steps) on 16 vCPUs, summing to 88 s."]}}